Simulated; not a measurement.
{"formula": "Ag2ZnIn2S5", "space_group": "Cm", "property": "point defect", "of": {"defect": "S vacancy", "site": ["S", "2a", 0.7061, 0, 0.4747]}, "method": {"name": "HSE06 supercell at one k-point, with the atoms held where r²SCAN left them after a search in PBEsol, and corrected for its size", "program": "VASP 6.6.1, with our DFT code for the band gap and the permittivities, and pydefect 0.10.1 for the correction", "known_error": "Seven anion vacancies' levels were 0.5 eV from measured ones on average."}, "notes": ["VASP then ran HSE06 on six of the defect's structures and on the perfect cell, with the atoms held. Those are the states that were stable in r²SCAN or might become so, and the hybrid hasn't tested any other charge. The valence-band top is the perfect cell's highest level, moved by r²SCAN's step from its k-point to the true top, and the gap of 1.2 eV is HSE06's by our DFT code.", "Only the nearest neighbours are listed, so longer bonds may be left out.", "The remaining notes are on the crystal's structure and ground state.", "r²SCAN puts Cu's and Ag's filled d levels too high, so such a compound's gap is typically 0.6 to 1.1 eV too narrow, and can close."], "caution": "Some of these results are doubtful; see the notes after them.", "values": {"host_band_gap_eV": 1.24, "stable_charges": [2, 0, -1], "transition_levels": [{"charges": "+2/0", "above_valence_band_eV": 0.2, "below_conduction_band_eV": 1.04}, {"charges": "0/-1", "above_valence_band_eV": 1.17, "below_conduction_band_eV": 0.07}]}, "structure": {"cell": {"a": 20.972, "b": 3.984, "c": 5.849, "beta": 106.12}, "sites": [["Ag", "2a", 0, 0, 0], ["Ag", "2a", 0.2118, 0, 0.206], ["Zn", "2a", 0.4117, 0, 0.4127], ["In", "2a", 0.6032, 0, 0.6118], ["In", "2a", 0.8092, 0, 0.8003], ["S", "2a", 0.1066, 0, 0.8678], ["S", "2a", 0.3167, 0, 0.067], ["S", "2a", 0.5033, 0, 0.2746], ["S", "2a", 0.7061, 0, 0.4747], ["S", "2a", 0.903, 0, 0.6209]], "relaxed_in": "r²SCAN", "starting_structure": "a calculated one, made by putting other elements into a structure from the Materials Project or the Crystallography Open Database and relaxing it with the learned potential PET-OMat"}, "ground_state": {"method": "r²SCAN", "program": "our DFT code", "energy_above_hull_meV_per_atom": 21, "magnetic_order": "none"}, "notes_on_the_results": {"notes": ["Charges from +2 to −2 were calculated, in a supercell of 50 atoms whose images lie 9.9 Å apart. There, at one mean-value k-point, away from Γ, VASP relaxed 15 defect structures with PBEsol, and then, with r²SCAN, the best at each charge that the defect held. A relaxation stops, often at its first step in the second functional, once it is predicted to gain under 4 meV more in the first or 8 meV in the second, and that gain is counted. One that runs out of steps may have up to 50 meV left. The size correction (after Kumagai and Oba) uses a static permittivity of 9.2 to 10.2 by axis. Of three sites it is on the one that is lowest at a charge of +2, by 0.13 and 0.39 eV in PBEsol. Its other charges were started only there, and on another site its levels may differ. Of the five sites that S has, only three were calculated.", "As the Fermi level rises through the gap, the defect's charge goes from +2 to 0, then −1. (+2/0) lies 0.20 eV above the valence-band top and 1.04 eV below the conduction-band bottom. It takes more than one electron at once (negative U), and there the charge +1 lies 0.74 eV higher. (0/−1) lies 1.17 eV above the valence-band top and 0.07 eV below the conduction-band bottom.", "Counting from the valence-band top, the study from r²SCAN's energies, in the same gap, has (+2/0) at 0.06 eV; (0/−1) at 1.14 eV.", "At a charge of +2, one In atom nearby moves 1.1 Å away from the site, and then has 3 S at 2.41 to 2.45 Å and 1 Ag at 2.83 Å, while one other In atom moves 0.8 Å away from the site. At a charge of 0, its 2 nearest In (at first 2.45 to 2.50 Å away) move about 0.35 Å inwards, and its 2 nearest Ag (at first 2.56 Å away) move about 0.9 Å inwards. At a charge of −1, with one unpaired electron and 52% of the atoms' spin on two In and one S, one Ag atom nearby moves 1.0 Å towards the site, and then has 3 S at 2.58 to 3.03 Å, 1 Ag at 2.74 Å and 2 In at 2.92 to 2.95 Å, while one other Ag atom moves 1.0 Å towards the site.", "That near the valence-band top, and at so high a charge, (+2/0) may not lie in the gap at all, given the error of the correction for the cell's size. Not every starting structure settled in the search for a distortion that traps an electron at a charge of +2, so a lower state at a charge of +1 may have been missed.", "The level (0/−1) lies so near the conduction-band bottom that the charge −1 may not be stable."]}, "run_times": {"this_property": ["Our DFT code, r²SCAN single point (10 atoms, 40 k-points): 11 s on 4 vCPUs (Intel Xeon Platinum 8259CL).", "Our DFT code, HSE06 single point (10 atoms, 100 k-points): 4.2 min on 16 vCPUs (AMD EPYC).", "Our DFT code, r²SCAN single point with band energies (10 atoms, 100 k-points, bands at 4 k-points): 17 s on 4 vCPUs (AMD EPYC).", "Our DFT code, r²SCAN DFPT Γ-point phonons, permittivity and Born charges with their ground state (10 atoms, 160 k-points, further k-points of its own for the field's response): 12 min on 4 vCPUs (Intel Xeon Platinum 8124M).", "pydefect, finite-size charge corrections, 27 runs: 2 to 5 s each on 4 vCPUs, summing to 78 s.", "Its runs, timed or not, include those on the perfect crystal, and the semilocal search for the defect's structures."]}}